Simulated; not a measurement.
{"formula": "HfZrAu2", "space_group": "P4mm", "property": "pair of antisites", "of": {"defect": "Hf and Zr on each other's sites", "charge": 0}, "method": {"name": "r²SCAN supercell, relaxed in a fixed cell", "program": "dft", "known_error": "It wasn't checked against measurement; in our tests larger cells changed it by up to 0.52 eV, and may change it by more where the two atoms aren't neighbours or leave their sites."}, "notes": ["Two nearby atoms of unlike elements, from among Au, Hf and Zr, were exchanged in a supercell of 48 atoms that repeats every 10.1 Å, and all atoms were relaxed in the fixed cell.", "An element's sites are numbered in the order in which the structure lists them.", "The values leave out spin–orbit coupling."], "structure": {"cell": {"a": 3.516, "c": 6.343}, "sites": [["Hf", "1a", 0, 0, 0], ["Zr", "1b", 0.5, 0.5, 0.2998], ["Au", "1a", 0, 0, 0.5259], ["Au", "1b", 0.5, 0.5, 0.781]], "relaxed_in": "r²SCAN", "starting_structure": "a calculated one from the Open Quantum Materials Database"}, "values": {"energy_to_exchange_two_nearby_atoms_eV": 0.0}, "ground_state": {"method": "r²SCAN", "program": "dft", "energy_above_hull_meV_per_atom": 1, "magnetic_order": "none"}, "notes_on_the_results": {"notes": ["The cheapest pair is Hf–Zr (3.13 Å), whose exchange takes 0.00 eV.", "The mean distance to the atoms that were nearest to each site goes from 2.99 to 3.00 Å with Zr on Hf's site (3 Zr, 1 Hf and 5 Au, which end at 2.86 to 3.14 Å) and from 3.01 to 3.00 Å with Hf on Zr's site (1 Zr, 3 Hf and 5 Au, which end at 2.85 to 3.13 Å).", "A learned potential (PET-OMat) gave DFT its first guess, and found no other low minimum by pushing the atoms around this pair, leaving aside any in which it goes back. Further pairs were relaxed only with that potential, which puts Au1–Hf (3.01 Å), Au2–Zr (3.05 Å), Au1–Zr (2.87 Å) and 3 more higher, though it can misrank them."]}, "run_times": {"this_property": ["The learned potential PET-OMat, relaxations of a supercell with an antisite pair (48 atoms, 7 defect positions): 20 s on 16 vCPUs (Intel Xeon).", "r²SCAN relaxation in a fixed cell, 2 runs (48 atoms, 18 k-points): 60 s (4 steps) and 2.6 min (5 steps) on 16 vCPUs.", "r²SCAN single point, 3 runs (48 atoms): from 97 s (18 k-points, spin-polarised) to 4.3 min (144 k-points) on 16 vCPUs (AMD EPYC), summing to 8.8 min.", "r²SCAN single point, 2 runs (4 atoms): 8 s (216 k-points) and 14 s (1,728 k-points) on 4 vCPUs (AMD EPYC).", "Together these used 3.4 vCPU-hours.", "Its runs, timed or not, include those on the perfect crystal."]}}